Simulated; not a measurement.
{"formula": "Ba2Ca", "space_group": "Pnma", "property": "magnetic ground state among collinear orders", "method": {"name": "r²SCAN", "program": "dft", "known_error": "On metals with no moment on V to Ni or in an f shell in our tests, it told rightly whether a magnet has a net moment or is an antiferromagnet in 4 of 7, gave moments to 7 of 18 that have no magnetic order, and made weak magnets' moments several times too large. Its competing phases and elements may have used any of our builds. Put on one zero, their energies agreed within 0.13 meV per atom in nine of ten, but about one magnetic run in fifty ended in another state."}, "notes": ["The moments are spins alone, and a site's is that within a sphere whose radius is about 0.4 of its atom's shortest bond.", "A label such as Ba1 counts that element's sites, in the structure's order."], "caution": "Some of these results are doubtful; see the notes after them.", "values": {"magnetic_order": "antiferromagnetic", "kind_of_order_is_decided_in_this_method": false, "net_moment_μB_per_formula_unit": 0.0}, "structure": {"cell": {"a": 8.316, "b": 6.72, "c": 12.313}, "sites": [["Ba", "4c", 0.2132, 0.25, 0.2551], ["Ba", "4c", 0.094, 0.25, 0.5886], ["Ca", "4c", 0.0878, 0.25, 0.9337]], "relaxed_in": "r²SCAN", "starting_structure": "a calculated one from the Alexandria database"}, "ground_state": {"method": "r²SCAN", "program": "dft", "energy_above_hull_meV_per_atom": 29}, "notes_on_the_results": {"notes": ["Its moments are too faint for the states to be ranked, so the kind of order isn't decided.", "The crystal's relaxation moved far from the starting structure.", "Started from a learned potential's guess instead, DFT relaxes the crystal into another form, with space group Pnma and 58.47 Å³ per atom, which is 13 meV per atom lower. That form is antiferromagnetic, with moments of up to 0.17 μB within atomic spheres.", "Another structure of this formula, one from Alexandria in space group I4/mmm, lies 14 meV per atom below the crystal.", "Spins are opposed in all of the Ca–Ca pairs at 4.01 Å and in none of the Ba1–Ca pairs at 4.09 Å. Only some starts reach its moments, and DFT often gives such a metal moments that the real one lacks, so this one's may not be real.", "This is the lowest state found from 13 collinear starts. With the two compared states relaxed and with the full k-points, this state lies 9.1 meV per magnetic atom below the state with weak moments. The atoms that count as magnetic here are half of the Ba and all of the Ca.", "This order's structure is far from that of the state with which it's compared, and no relaxation from it ended with parallel spins, so their difference needn't be a coupling of the spins."]}}